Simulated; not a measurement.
{"formula": "NiCr2O4", "space_group": "Ima2", "property": "shifts of the vibrations at Γ with pressure", "method": {"name": "harmonic modes at Γ, from force constants by displacements in r²SCAN+U, in cells with 2% less and more volume, with the shape and atoms relaxed, in the same magnetic order", "program": "The DFT code, with our own scripts for the modes and their slopes", "known_error": "We haven't tested a magnet's slopes against measurement, but in 14 insulators without moments, half of 62 measured slopes, all under 10 cm⁻¹ per GPa, were met within 0.4."}, "notes": ["A Grüneisen parameter is −d ln ν/d ln V, and a slope is that times the frequency over the bulk modulus, both at zero pressure and 0 K.", "Polar modes are taken at their transverse frequencies.", "In our tests, two codes' Grüneisen parameters differed by up to 0.15 for lines above 170 cm⁻¹, and mostly by up to 0.4 for those from 90 to 150, and none under 90 was compared.", "The remaining notes are on the crystal's structure and ground state.", "In our tests on oxides, the gap in r²SCAN with a U missed measured ones by 0.5 eV on average, and was about as often too wide as too narrow.", "r²SCAN+U can choose the wrong magnetic order, or give one to a crystal that really has none.", "With a U, an order of the d orbitals can distort a crystal far more than it really does."], "caution": "Some of these results are doubtful; see the notes after them.", "values": {"highest_mode_slope_cm-1_per_GPa": 4.7, "highest_mode_gruneisen_parameter": 1.29, "least_gruneisen_parameter_of_modes_from_50_cm-1": 0.0, "modes": [{"frequency_cm-1": 185, "symmetry": "A1", "allowed_in": "Raman and infrared", "gruneisen_parameter": 0.55, "slope_cm-1_per_GPa": 0.5, "kinetic_energy_and_motion": "Ni 94%"}, {"frequency_cm-1": 192, "symmetry": "B2", "allowed_in": "Raman and infrared", "gruneisen_parameter": 0.13, "slope_cm-1_per_GPa": 0.1, "kinetic_energy_and_motion": "Ni 58%, Cr 29%"}, {"frequency_cm-1": 195, "symmetry": "A1", "allowed_in": "Raman and infrared", "gruneisen_parameter": 0.09, "slope_cm-1_per_GPa": 0.1, "kinetic_energy_and_motion": "Ni 49%, Cr 36%, O 16%"}, {"frequency_cm-1": 200, "symmetry": "B2", "allowed_in": "Raman and infrared", "gruneisen_parameter": 1.02, "slope_cm-1_per_GPa": 1.1, "kinetic_energy_and_motion": "Ni 92%"}, {"frequency_cm-1": 200, "symmetry": "A2", "allowed_in": "Raman", "gruneisen_parameter": 0.37, "slope_cm-1_per_GPa": 0.4, "kinetic_energy_and_motion": "Cr 50%, Ni 35%, O 15%"}, {"frequency_cm-1": 201, "symmetry": "B1", "allowed_in": "Raman and infrared", "gruneisen_parameter": 1.2, "slope_cm-1_per_GPa": 1.3, "kinetic_energy_and_motion": "Cr 45%, Ni 34%, O 21%"}, {"frequency_cm-1": 205, "symmetry": "A2", "allowed_in": "Raman", "gruneisen_parameter": 0.84, "slope_cm-1_per_GPa": 0.9, "kinetic_energy_and_motion": "Ni 57%, Cr 30%"}, {"frequency_cm-1": 207, "symmetry": "A1", "allowed_in": "Raman and infrared", "gruneisen_parameter": 0.0, "slope_cm-1_per_GPa": 0.0, "kinetic_energy_and_motion": "Cr 73%, O 20%"}, {"frequency_cm-1": 214, "symmetry": "B1", "allowed_in": "Raman and infrared", "gruneisen_parameter": 0.37, "slope_cm-1_per_GPa": 0.4, "kinetic_energy_and_motion": "Cr 66%, O 20%"}, {"frequency_cm-1": 309, "symmetry": "B2", "allowed_in": "Raman and infrared", "gruneisen_parameter": 0.74, "slope_cm-1_per_GPa": 1.2, "kinetic_energy_and_motion": "Cr 97%"}, {"frequency_cm-1": 311, "symmetry": "A2", "allowed_in": "Raman", "gruneisen_parameter": 0.78, "slope_cm-1_per_GPa": 1.3, "kinetic_energy_and_motion": "Cr 97%"}, {"frequency_cm-1": 368, "symmetry": "B1", "allowed_in": "Raman and infrared", "gruneisen_parameter": 2.23, "slope_cm-1_per_GPa": 4.3, "kinetic_energy_and_motion": "Cr 47%, O 30%, Ni 24%"}, {"frequency_cm-1": 369, "symmetry": "A1", "allowed_in": "Raman and infrared", "gruneisen_parameter": 0.9, "slope_cm-1_per_GPa": 1.8, "kinetic_energy_and_motion": "Cr 72%, Ni 16%"}, {"frequency_cm-1": 369, "symmetry": "B2", "allowed_in": "Raman and infrared", "gruneisen_parameter": 1.0, "slope_cm-1_per_GPa": 2.0, "kinetic_energy_and_motion": "Cr 73%, Ni 15%"}, {"frequency_cm-1": 425, "symmetry": "A2", "allowed_in": "Raman", "gruneisen_parameter": 1.1, "slope_cm-1_per_GPa": 2.5, "kinetic_energy_and_motion": "O 99%; stretches Cr–O"}, {"frequency_cm-1": 427, "symmetry": "B2", "allowed_in": "Raman and infrared", "gruneisen_parameter": 1.08, "slope_cm-1_per_GPa": 2.4, "kinetic_energy_and_motion": "O 100%; stretches Cr–O"}, {"frequency_cm-1": 429, "symmetry": "B1", "allowed_in": "Raman and infrared", "gruneisen_parameter": 1.97, "slope_cm-1_per_GPa": 4.5, "kinetic_energy_and_motion": "O 79%, Cr 20%; stretches Cr–O"}, {"frequency_cm-1": 435, "symmetry": "B1", "allowed_in": "Raman and infrared", "gruneisen_parameter": 1.81, "slope_cm-1_per_GPa": 4.2, "kinetic_energy_and_motion": "O 82%, Cr 18%; stretches Cr–O"}, {"frequency_cm-1": 449, "symmetry": "A2", "allowed_in": "Raman", "gruneisen_parameter": 1.24, "slope_cm-1_per_GPa": 3.0, "kinetic_energy_and_motion": "O 86%; stretches Cr–O"}, {"frequency_cm-1": 449, "symmetry": "B1", "allowed_in": "Raman and infrared", "gruneisen_parameter": 1.2, "slope_cm-1_per_GPa": 2.8, "kinetic_energy_and_motion": "O 97%; stretches Cr–O"}, {"frequency_cm-1": 451, "symmetry": "A1", "allowed_in": "Raman and infrared", "gruneisen_parameter": 1.14, "slope_cm-1_per_GPa": 2.7, "kinetic_energy_and_motion": "O 93%; stretches Cr–O"}, {"frequency_cm-1": 455, "symmetry": "A1", "allowed_in": "Raman and infrared", "gruneisen_parameter": 1.33, "slope_cm-1_per_GPa": 3.2, "kinetic_energy_and_motion": "O 86%; stretches Cr–O"}, {"frequency_cm-1": 461, "symmetry": "B2", "allowed_in": "Raman and infrared", "gruneisen_parameter": 0.53, "slope_cm-1_per_GPa": 1.3, "kinetic_energy_and_motion": "Cr 88%"}, {"frequency_cm-1": 469, "symmetry": "B1", "allowed_in": "Raman and infrared", "gruneisen_parameter": 1.77, "slope_cm-1_per_GPa": 4.4, "kinetic_energy_and_motion": "O 73%, Cr 26%; stretches Cr–O"}, {"frequency_cm-1": 482, "symmetry": "A2", "allowed_in": "Raman", "gruneisen_parameter": 1.43, "slope_cm-1_per_GPa": 3.6, "kinetic_energy_and_motion": "O 92%; stretches Cr–O"}, {"frequency_cm-1": 489, "symmetry": "B2", "allowed_in": "Raman and infrared", "gruneisen_parameter": 1.32, "slope_cm-1_per_GPa": 3.4, "kinetic_energy_and_motion": "O 68%, Cr 32%; stretches Cr–O"}, {"frequency_cm-1": 489, "symmetry": "A1", "allowed_in": "Raman and infrared", "gruneisen_parameter": 1.52, "slope_cm-1_per_GPa": 3.9, "kinetic_energy_and_motion": "O 73%, Cr 26%; stretches Cr–O"}, {"frequency_cm-1": 490, "symmetry": "B2", "allowed_in": "Raman and infrared", "gruneisen_parameter": 1.25, "slope_cm-1_per_GPa": 3.2, "kinetic_energy_and_motion": "O 90%; stretches Cr–O"}, {"frequency_cm-1": 509, "symmetry": "A1", "allowed_in": "Raman and infrared", "gruneisen_parameter": 1.47, "slope_cm-1_per_GPa": 4.0, "kinetic_energy_and_motion": "O 90%; stretches Cr–O"}, {"frequency_cm-1": 520, "symmetry": "B2", "allowed_in": "Raman and infrared", "gruneisen_parameter": 1.53, "slope_cm-1_per_GPa": 4.2, "kinetic_energy_and_motion": "O 94%"}, {"frequency_cm-1": 524, "symmetry": "A2", "allowed_in": "Raman", "gruneisen_parameter": 1.99, "slope_cm-1_per_GPa": 5.5, "kinetic_energy_and_motion": "O 94%"}, {"frequency_cm-1": 548, "symmetry": "A2", "allowed_in": "Raman", "gruneisen_parameter": 2.01, "slope_cm-1_per_GPa": 5.8, "kinetic_energy_and_motion": "O 98%; stretches Cr–O"}, {"frequency_cm-1": 590, "symmetry": "B1", "allowed_in": "Raman and infrared", "gruneisen_parameter": 2.04, "slope_cm-1_per_GPa": 6.3, "kinetic_energy_and_motion": "O 70%, Cr 29%; stretches Cr–O"}, {"frequency_cm-1": 603, "symmetry": "A1", "allowed_in": "Raman and infrared", "gruneisen_parameter": 1.44, "slope_cm-1_per_GPa": 4.6, "kinetic_energy_and_motion": "O 86%; stretches Cr–O and Ni–O"}, {"frequency_cm-1": 603, "symmetry": "B2", "allowed_in": "Raman and infrared", "gruneisen_parameter": 1.2, "slope_cm-1_per_GPa": 3.8, "kinetic_energy_and_motion": "O 98%"}, {"frequency_cm-1": 610, "symmetry": "B2", "allowed_in": "Raman and infrared", "gruneisen_parameter": 1.63, "slope_cm-1_per_GPa": 5.3, "kinetic_energy_and_motion": "O 80%, Cr 19%; stretches Cr–O and Ni–O"}, {"frequency_cm-1": 611, "symmetry": "A1", "allowed_in": "Raman and infrared", "gruneisen_parameter": 1.44, "slope_cm-1_per_GPa": 4.7, "kinetic_energy_and_motion": "O 92%; stretches Cr–O and Ni–O"}, {"frequency_cm-1": 651, "symmetry": "B2", "allowed_in": "Raman and infrared", "gruneisen_parameter": 1.5, "slope_cm-1_per_GPa": 5.1, "kinetic_energy_and_motion": "O 94%; stretches Cr–O and Ni–O"}, {"frequency_cm-1": 685, "symmetry": "A1", "allowed_in": "Raman and infrared", "gruneisen_parameter": 1.29, "slope_cm-1_per_GPa": 4.7, "kinetic_energy_and_motion": "O 100%; stretches Ni–O and Cr–O"}], "bulk_modulus_GPa": 189, "percent_change_of_axes_for_1_percent_of_volume": {"a": 0.17, "b": 0.51, "c": 0.32}}, "measured": ["Measured on NiCr2O4 (I41/amd): bulk modulus 183 GPa (powder, 300 K, synchrotron XRD in helium-loaded diamond-anvil cell)."], "structure": {"cell": {"a": 6.063, "b": 8.172, "c": 5.83}, "sites": [["Ni", "4b", 0.25, 0.1336, 0], ["Cr", "4a", 0, 0, 0.4994], ["Cr", "4b", 0.25, 0.7484, 0.2444], ["O", "4b", 0.25, 0.5045, 0.224], ["O", "4b", 0.25, 0.5085, 0.7734], ["O", "8c", 0.0291, 0.7428, 0.9958]], "relaxed_in": "r²SCAN+U (U = 2.4 eV on Ni and 1 eV on Cr)", "starting_structure": "a measured one from the Crystallography Open Database"}, "ground_state": {"method": "r²SCAN+U", "program": "dft", "energy_above_hull_meV_per_atom": 22, "magnetic_order": "antiferromagnetic", "kind_of_order_is_decided_in_this_method": false}, "notes_on_the_results": {"notes": ["Those differ slightly, which adds to the error of any difference between the runs, and can by itself fail a check.", "A separate calculation of its harmonic spectrum, by frozen waves, found no imaginary mode at its own wavevectors.", "The remaining notes are on the crystal's structure and ground state.", "The crystal's structure is within 0.1 Å of space group Imma.", "The crystal's relaxation began in space group Fd-3m with 14 atoms in the primitive cell, and didn't keep that symmetry.", "The magnetic order is undecided, since the lowest states are too close to rank with confidence.", "In rougher runs, whose k-points may differ, another magnetic order lies only 0.7 meV per Ni or Cr atom above the one that is given, and has a gap in r²SCAN+U that is about 0.5 eV narrower."]}, "run_times": {"this_property": ["r²SCAN+U relaxation in a fixed cell, 8 runs (28 atoms, 144 k-points, spin-polarised): from 34 s (1 step) to 93 s (5 steps) on 16 vCPUs (AMD EPYC), summing to 8.9 min.", "r²SCAN+U finite-difference Γ-point phonons with their ground state, 2 runs (28 atoms, 72 k-points, spin-polarised): 13 to 70 min each on 16 vCPUs.", "r²SCAN+U finite-difference Γ-point phonons with their ground state (28 atoms, 72 k-points, spin-polarised): 6.7 min on one H100 GPU.", "Together these used 25 vCPU-hours and 6.7 min of an H100."]}}